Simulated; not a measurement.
{"formula": "ScRuIrSi2", "space_group": "I-4m2", "property": "Mössbauer parameters", "of": {"nucleus": "99Ru"}, "method": {"name": "r²SCAN", "program": "dft", "known_error": "In our tests its isomer shifts missed 11 measured ones by 0.06 mm/s on average, of a range of 1.9."}, "notes": ["The parameters are for atoms at rest. Velocities are for the γ ray of 89.4 keV. The coupling is eQVzz, for the excited level's tabulated quadrupole moment Q of +231 mb (Stone, IAEA, INDC(NDS)-0833, 2021).", "The isomer shift is against Ru metal, from the density at the nucleus by a straight line that is fitted to the measured shifts of 11 sites. Four of those are complex ions, which we calculated in salts of our own choice. We haven't compared this nucleus's calculated couplings with measured ones.", "Spin–orbit coupling is left out, which can move the gradients at and beside Ir. In our tests it moved some heavy elements' by next to nothing, and Bi's in Bi₂Se₃ by over half."], "structure": {"cell": {"a": 4.061, "c": 9.474}, "sites": [["Sc", "2a", 0, 0, 0], ["Ru", "2c", 0, 0.5, 0.25], ["Ir", "2d", 0, 0.5, 0.75], ["Si", "4e", 0, 0, 0.3755]], "relaxed_in": "r²SCAN", "starting_structure": "a calculated one from the Alexandria database"}, "values": {"sites": {"Ru": {"isomer_shift_mm_per_s": -0.32, "quadrupole_coupling_mm_per_s": 0.2, "Vzz_1e21_V_per_m2": 2.52, "asymmetry": 0, "Vzz_axis": "along c"}}}, "ground_state": {"method": "r²SCAN", "program": "dft", "energy_above_hull_meV_per_atom": 12, "magnetic_order": "none"}, "notes_on_the_results": {"notes": ["By Löwdin's projections, Ru's d orbitals hold 7.60 electrons, and dxy + dx²−y² − (dxz + dyz)/2 − dz² is −0.19, with z along the axis of Vzz. These counts move charge from anions to cations, so they compare only between sites with like neighbours, and to about 0.03 electron. A positive imbalance makes Vzz more positive, but uneven p orbitals, which aren't counted, often outweigh it."]}, "run_times": {"this_property": ["r²SCAN single point with electric field gradients, 2 runs (5 atoms): 23 s (3,087 k-points) and 39 s (4,800 k-points) on 4 vCPUs (AMD EPYC).", "r²SCAN single point (5 atoms, 1,152 k-points): 16 s on 4 vCPUs (AMD EPYC).", "Together these used 5.2 vCPU-minutes."]}}